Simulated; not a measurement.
{"what": "The least recoil energy that knocks RuO off a surface, as in sputtering and in the ion step of plasma atomic layer etching", "surface": "bare Ru(10-10), then modified (added O: 24 in the cell, or 26.2 per nm²)", "kick": "It's given to the group RuO, led by its Ru, with ligands that it shared with its neighbours, along the outward normal. All its atoms get the same velocity, whereas a real collision usually hits one. Of a recoil of the Ru alone, only 86% would be the motion of the group as a whole, so its threshold could be quite different.", "series": "Other records change the material, its ending, the modifier, its coverage, the kicked atoms or the angle.", "method": "Born–Oppenheimer molecular dynamics in plane-wave PAW DFT, with r²SCAN in VASP, a cutoff of 400 eV and no dipole correction. It has a shifted 2×2 mesh, Gaussian smearing of 0.2 eV, whose free energy it follows, and the PAW files O and Ru.", "search": "The kicked atoms are given one common velocity, and the rest start still, at 0 K. Velocity Verlet moves them on VASP's forces, with no thermostat and a time step that keeps each move under about 0.1 Å. As bonds stretch, the electrons are solved again from spin-polarised starts, and a lower state is taken. A trial near the threshold then goes back to about where that state became the lower. The energy that it still gains is added to the outward motion of the kicked atoms and their ligands. A trial ends once the leading atom has turned back, or has come clear, with whatever it carries, by 2.5 Å more than the covalent radii's sum and at least 4 Å, or by 0.8 Å less once it's over the whole slab and pulled by under 0.2 eV/Å. One that does neither in 1.6 ps or 700 steps, or that nears the slab's next image, counts as not leaving. One that is clear counts as leaving if it has energy to spare. That is its kinetic energy along the normal, less the binding that remains and the numerical drift of the total energy, of which a hot molecule, or one with atoms that weren't kicked, is charged only its rise's share. The binding comes from the slab and the fragment calculated apart, each neutral and as it stands. Kicks are tried until one that takes it off and one that doesn't lie within 6%. That assumes that a stronger kick never does less, which can fail where the atom runs into others or can take them with it.", "limits": "This is one site and one direction, and counts only the first flight. What leaves is taken to be neutral, and the electrons stay in their lowest state that was found. Their total spin is free to change, which a real flight may be too quick for, and would then cost more. There are no vibrations, which would spread the threshold, and no spin–orbit coupling, which would lower it for a heavy open-shell atom. It isn't the ion energy at which sputtering begins, since an ion passes on only part of its energy, and that has to be turned outwards.", "check_against_measurements": "Three thresholds in r²SCAN were checked against electron-beam damage. A threshold's largest part is the energy to free an atom, which was checked by 24 elements' cohesive energies, without zero-point or spin–orbit terms. In r²SCAN those are a mean of 0.36 eV (6%) off, and the differences between elements 0.51 eV (25%), of which 94% have the right sign. The three thresholds meet the marks that were set beforehand, but those differences miss theirs, of 20%, so a comparison between elemental solids is rough. Ru's own cohesive energy is 6.36 eV, 5.7% under the measured one (Kittel, 2005). Its bonds to other elements weren't checked.", "slab": "Ru₆₄O₂₄, over 92 Å². The slab was cut from the bulk crystal, with 8 atomic layers. The lowest 2 are held at the bulk's places. The modified layer is the lowest, in r²SCAN+rVV10 in our DFT code, of those that learned potentials proposed after 20,094 trial structures. A plasma leaves a layer that is less ordered, and often thicker. Its lattice is r²SCAN+rVV10's, from our DFT code. Its free atoms were relaxed in r²SCAN in VASP, to a largest force of 0.04 eV/Å.", "threshold_in_r²SCAN": {"no_threshold": "The search was stopped unfinished, for want of computing time. A kick of 11.87 eV took the Ru off, as RuO. One of 9.861 eV didn't."}, "the_kicked_atoms": {"about": "In r²SCAN, before the kick. Bonds are judged by distance, up to 1.25 times the covalent radii's sum, but none is counted between a compound's cations, and only one for an H on a non-metal. Bader's charges scatter by about 0.1 e between like atoms.", "kicked_mass_Da": 117.1, "depth_of_the_Ru_under_the_highest_atom_Å": 0.27, "bonds_to_the_rest_Å": {"Ru–Ru": [2.52, 3.31, 3.33, 3.55], "Ru–O": [1.85, 1.99, 2.09, 2.12], "O–Ru": [1.83]}, "bonds_within_the_group_Å": {"Ru–O": [1.84]}, "Bader_charges_e": {"the_kicked_Ru": 1.54, "the_whole_group": 0.8, "mean_of_the_atoms_that_hold_it": {"O": -0.82, "Ru": 1.56}}}, "frozen_removal_energy": {"about": "The energy to take the kicked atoms far away with every atom frozen, theirs and the slab's, as single points on the r²SCAN structure. The slab and the free atoms are each neutral, and each the lowest that a few starting spins led to. The other methods start from r²SCAN's electronic states, and only rVV10 has long-range dispersion. Nothing relaxes, so it's more than a desorption energy.", "eV": {"r²SCAN": 8.26, "r²SCAN+rVV10": 8.65, "PBEsol": 9.44, "RPBE": 6.8}, "the_methods": "agree that it costs energy", "spread_eV": 2.64, "spread_%_of_r²SCAN's": 32.0, "moments_in_r²SCAN_μB": {"free RuO": 4, "the slab that is left": 0.74}, "note": "The slab that is left has 0.6 μB in PBEsol and 0.7 μB in RPBE."}, "trials_in_r²SCAN": [{"kick_eV": 9.861, "outcome": "the Ru turned back", "after_fs": 278, "steps_calculated": 114, "highest_rise_of_the_group's_centre_Å": 3.66, "drift_of_the_total_energy_%_of_the_kick": -0.1}, {"kick_eV": 11.87, "outcome": "RuO leaves", "after_fs": 158, "steps_calculated": 65, "highest_rise_of_the_group's_centre_Å": 4.44, "kinetic_energy_along_the_normal_eV": 2.77, "binding_that_remains_eV": 0.1, "spare_eV": 2.67, "gained_by_changes_of_spin_state_eV": 0.02, "drift_of_the_total_energy_%_of_the_kick": 0.1}], "the_slowest_flight_that_left": {"about": "In r²SCAN, after the kick of 11.87 eV. The rise, the kinetic energy and the pull are along the normal, for the centre of mass of the kicked atoms with any ligands that hung on them, less any that have broken away. Their moment is that within the PAW spheres, which hold only part of it.", "columns": ["fs", "rise_Å", "kinetic_energy_eV", "the_cell's_potential_energy_eV", "pull_back_eV_per_Å", "moment_μB"], "rows": [[13.32, 0.58, 10.53, 1.22, 3.39, 2.54], [24.07, 1.01, 8.9, 2.47, 4.23, 2.33], [38.24, 1.51, 6.75, 4.4, 3.89, 2.41], [54.71, 2.02, 4.98, 5.8, 3.0, 2.65], [72.7, 2.5, 3.87, 6.6, 1.57, 2.97], [93.7, 3.01, 3.38, 7.07, 0.76, 3.46], [116.89, 3.54, 2.98, 7.45, 0.54, 3.29], [139.66, 4.04, 2.84, 7.6, 0.17, 3.44]], "hardest_pull_eV_per_Å": 4.38, "at_a_rise_of_Å": 1.09, "as_RuO_comes_clear": {"angle_from_the_normal_deg": 14, "kinetic_energy_of_its_sideways_motion_eV": 0.17, "kinetic_energy_of_its_rotation_and_vibration_eV": 0.29, "kinetic_energy_of_the_slab_eV": 1.07, "largest_move_of_an_atom_of_the_slab_Å": 0.83}}, "tests_of_the_method": {"The frozen removal energy in r²SCAN on a shifted 3×4 mesh": {"eV": 8.24, "difference_eV": -0.02, "difference_%": -0.2}}, "structure": {"about": "In Å, with atoms counted from 0.", "cell": [[10.788, 0.0, 0.0], [0.0, 8.504, 0.0], [0.0, 0.0, 24.5]], "symbols": ["Ru", "Ru", "Ru", "Ru", "Ru", "Ru", "Ru", "Ru", "Ru", "Ru", "Ru", "Ru", "Ru", "Ru", "Ru", "Ru", "Ru", "Ru", "Ru", "Ru", "Ru", "Ru", "Ru", "Ru", "Ru", "Ru", "Ru", "Ru", "Ru", "Ru", "Ru", "Ru", "Ru", "Ru", "Ru", "Ru", "Ru", "Ru", "Ru", "Ru", "O", "O", "O", "O", "O", "O", "O", "O", "O", "O", "O", "Ru", "Ru", "Ru", "Ru", "Ru", "Ru", "Ru", "Ru", "Ru", "Ru", "Ru", "Ru", "Ru", "Ru", "Ru", "Ru", "Ru", "Ru", "Ru", "Ru", "Ru", "Ru", "Ru", "Ru", "O", "O", "O", "O", "O", "O", "O", "O", "O", "O", "O", "O", "O"], "positions": [[2.697, 1.063, 2.0], [2.697, 5.315, 2.0], [5.394, 1.063, 2.0], [5.394, 5.315, 2.0], [8.091, 1.063, 2.0], [8.091, 5.315, 2.0], [0.0, 1.063, 2.0], [0.0, 5.315, 2.0], [4.045, 3.189, 2.779], [4.045, 7.441, 2.779], [6.742, 3.189, 2.779], [6.742, 7.441, 2.779], [9.44, 3.189, 2.779], [9.44, 7.441, 2.779], [1.348, 3.189, 2.779], [1.348, 7.441, 2.779], [4.049, 1.043, 4.325], [4.046, 5.327, 4.261], [6.739, 1.045, 4.329], [6.744, 5.326, 4.265], [5.389, 3.189, 5.057], [5.39, 7.439, 5.101], [8.1, 3.184, 5.053], [8.096, 7.447, 5.093], [5.392, 1.064, 6.698], [5.39, 5.335, 6.638], [8.092, 1.051, 6.698], [8.097, 5.347, 6.61], [6.755, 3.202, 7.256], [6.745, 7.385, 7.414], [9.431, 3.192, 7.273], [9.437, 7.391, 7.441], [6.711, 1.654, 9.252], [6.796, 5.102, 8.872], [9.446, 1.623, 9.276], [9.395, 5.111, 8.879], [8.094, 5.768, 12.309], [8.003, 7.782, 10.794], [-0.01, 4.029, 11.448], [0.08, 7.675, 10.849], [6.689, 3.457, 10.007], [4.087, 3.445, 10.008], [8.06, 1.246, 10.673], [5.401, 9.741, 10.731], [1.317, 8.092, 9.282], [8.087, 5.819, 10.323], [9.446, -0.453, 9.375], [0.022, 5.711, 10.318], [1.386, 7.431, 12.31], [9.403, 7.392, 12.149], [6.739, 4.538, 12.564], [9.443, 1.043, 4.325], [9.44, 5.327, 4.261], [12.133, 1.046, 4.329], [12.138, 5.327, 4.265], [10.783, 3.189, 5.057], [10.784, 7.439, 5.101], [13.494, 3.184, 5.053], [13.49, 7.447, 5.093], [10.786, 1.064, 6.698], [10.784, 5.335, 6.638], [13.486, 1.051, 6.697], [13.491, 5.347, 6.61], [12.149, 3.202, 7.256], [12.139, 7.385, 7.414], [14.825, 3.192, 7.273], [14.831, 7.391, 7.441], [12.105, 1.654, 9.252], [12.19, 5.102, 8.872], [14.84, 1.623, 9.276], [14.789, 5.111, 8.879], [13.488, 5.768, 12.309], [13.397, 7.782, 10.794], [5.384, 4.029, 11.448], [5.474, 7.675, 10.849], [12.083, 3.457, 10.007], [9.481, 3.445, 10.008], [13.454, 1.246, 10.673], [14.805, 4.506, 12.575], [10.795, 9.741, 10.731], [6.711, 8.092, 9.282], [13.481, 5.819, 10.323], [14.84, -0.453, 9.375], [5.416, 5.711, 10.318], [6.78, 7.431, 12.31], [14.797, 7.392, 12.148], [12.133, 4.538, 12.564], [9.411, 4.506, 12.575]], "held_atoms": [0, 1, 2, 3, 4, 5, 6, 7, 8, 9, 10, 11, 12, 13, 14, 15], "kicked_atoms": [36, 87], "direction_of_the_kick": [0, 0, 1], "moves_of_over_0.2_Å_by_the_end_of_the_trial_at_11.87_eV": {"Ru 32": [0.03, 0.04, 0.25], "Ru 36": [-0.35, -0.62, 4.43], "Ru 38": [0.04, -0.23, 0.04], "O 40": [-0.06, 0.09, 0.32], "O 42": [0.04, -0.1, 0.19], "O 45": [0.0, 0.17, -0.31], "O 49": [-0.02, 0.18, 0.11], "O 50": [0.42, -0.38, 0.51], "Ru 70": [0.14, -0.07, 0.14], "Ru 73": [0.51, 0.34, 0.56], "O 76": [-0.09, 0.04, 0.18], "O 78": [0.19, 0.2, 0.02], "O 83": [0.06, 0.0, 0.2], "O 87": [-0.15, 1.3, 4.49]}}, "run_times": ["r²SCAN relaxation in VASP (88 atoms): 4,060 s on 32 vCPUs (Intel Xeon).", "single point in VASP (r²SCAN), 5 runs (86 to 88 atoms): 464 to 4,182 s each on 32 vCPUs (AMD EPYC, Intel Xeon).", "single points of a free atom or molecule in VASP, in several spin states (r²SCAN), 2 runs (2 atoms): 310 to 402 s each on 16 vCPUs (AMD EPYC, Intel Xeon).", "a leg of a r²SCAN trajectory in VASP, 17 runs (88 atoms): 1,888 to 13,539 s each on 32 vCPUs (AMD EPYC, Intel Xeon).", "single points in VASP (r²SCAN, r²SCAN+rVV10, PBEsol, RPBE), 2 runs (86 to 88 atoms): 894 to 1,478 s each on 32 vCPUs (AMD EPYC).", "single points of a free atom or molecule in VASP, in several spin states (r²SCAN, r²SCAN+rVV10, PBEsol, RPBE) (2 atoms): 280 s on 16 vCPUs (AMD EPYC).", "r²SCAN single point in VASP, with Bader's charges by critic2 (88 atoms): 572 s on 32 vCPUs (AMD EPYC)."]}